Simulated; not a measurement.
{"formula": "Rb3NpPu2S6", "space_group": "C2/m", "property": "magnetic ground state among collinear orders", "method": {"name": "r²SCAN+rVV10", "program": "dft", "known_error": "On compounds of Ce, Yb and the actinides in our tests, it told rightly whether a magnet has a net moment or is an antiferromagnet in 29 of 41, and gave moments to 30 of 43 that have no magnetic order."}, "notes": ["The moments are spins alone, and a site's is that within a sphere whose radius is about 0.4 of its atom's shortest bond.", "A label such as S1 counts that element's sites, in the structure's order.", "The values with spin–orbit coupling rest on a further run, with no atom moved and the spins started along c. All the others leave it out. A small change in an actinide's spin doesn't show that the coupling matters little.", "A partly filled 5f shell has several states in r²SCAN, and a calculation can end in one that is up to 0.1 eV per atom above the lowest, with another gap and another ranking of the magnetic orders.", "The moments on neptunium and plutonium are the spins alone, without the orbital moment, which opposes the spin and is usually as large or larger. The real moments on neptunium and plutonium, and their order, may be quite different, or they may vanish. With five 5f electrons plutonium's real moment is about 1 μB at most, and with six it is zero, so a larger spin here doesn't mean a larger real moment.", "r²SCAN puts the filled 5f levels of neptunium and plutonium too high and the empty ones too low, so the real gap may be much wider than r²SCAN's."], "caution": "Some of these results are doubtful; see the notes after them.", "values": {"magnetic_order": "ferromagnetic", "kind_of_order_is_decided_in_this_method": false, "net_moment_μB_per_formula_unit": 14.0, "magnetisation_T": 0.48, "site_moments_μB": {"Np": 3.62, "Pu": 4.77, "S1": -0.05, "S2": -0.06}, "with_spin_orbit": {"sizes_of_spin_moments_μB": {"Np": 3.48, "Pu": 4.6}, "net_spin_moment_μB_per_formula_unit": 13.58}, "without_it_on_the_same_k_points": {"sizes_of_spin_moments_μB": {"Np": 3.62, "Pu": 4.77}, "net_spin_moment_μB_per_formula_unit": 14.0}, "list_of_orders_from_another_structure_or_filling": [{"order": "spins opposed in none of the Np–Pu pairs at 4.15 Å, all of the Pu–Pu pairs at 4.15 Å, half at 4.17 Å and half of the Np–Pu pairs at 7.95 Å", "energy_meV_per_magnetic_atom": -138}, {"order": "spins opposed in half of the Np–Pu pairs at 4.15 Å, none of the Pu–Pu pairs at 4.15 Å, half at 4.17 Å and half of the Np–Pu pairs at 7.95 Å", "energy_meV_per_magnetic_atom": -133}, {"order": "spins opposed in all of the Np–Pu pairs at 4.15 Å, none of the Pu–Pu pairs at 4.15 Å, all at 4.17 Å and all of the Np–Pu pairs at 7.95 Å", "energy_meV_per_magnetic_atom": -131}, {"order": "Np opposed to Pu (spins opposed in all of the Np–Pu pairs at 4.15 Å, none of the Pu–Pu pairs at 4.15 Å, none at 4.17 Å and all of the Np–Pu pairs at 7.95 Å)", "energy_meV_per_magnetic_atom": -116}, {"order": "parallel spins", "energy_meV_per_magnetic_atom": 0}]}, "structure": {"cell": {"a": 7.235, "b": 12.456, "c": 7.953, "beta": 107.68}, "sites": [["Rb", "2a", 0, 0, 0], ["Rb", "4g", 0, 0.3337, 0], ["Np", "2d", 0, 0.5, 0.5], ["Pu", "4h", 0, 0.1667, 0.5], ["S", "4i", 0.2313, 0, 0.695], ["S", "8j", 0.2317, 0.3334, 0.6963]], "relaxed_in": "r²SCAN+rVV10", "starting_structure": "a calculated one from the Alexandria database"}, "ground_state": {"method": "r²SCAN+rVV10", "program": "dft", "energy_above_hull_meV_per_atom": 0}, "notes_on_the_results": {"notes": ["By their coarse meshes of k-points, the list's energies can be several meV off.", "The magnetic order is undecided, since an order that lay near or below parallel spins in rougher runs has no final run on this structure. The values are for the lowest that has one.", "This is the lowest state found from 13 collinear starts. The list's distances and energies, per Np or Pu atom, are from rougher runs with fewer k-points, on the structure to which parallel spins first relaxed. With the two compared states relaxed and with the full k-points, the best other state lies 7.7 meV per Np or Pu atom higher. The list leaves out further states, from −131 up. In the list, the state at 0 is a metal.", "Parallel spins gain 78 meV per Np or Pu atom in another structure, to which an opposed order led. Much of that gain may come from another filling of the f orbitals, and not from the atoms' moves.", "Another order, which lay 0.2 meV per Np or Pu atom above parallel spins in the rougher runs, has no final run on this state's structure. So their lead may be smaller.", "The list is from before parallel spins gained 78 meV per Np or Pu atom, so its differences hold much of that gain, and aren't couplings of the spins."]}}